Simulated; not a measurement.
{"formula": "RhPtZn6", "space_group": "Fmmm", "property": "Bader charges", "method": {"name": "r²SCAN, with Bader's analysis of the density", "program": "our DFT code", "known_error": "In our tests on over 100 crystals, our DFT code's and VASP's mean charges of an element differed by 0.01 e in the median, and by about 0.3 e at most, in perchlorates, where our DFT code's match a calculation with all the electrons."}, "notes": ["Sites are numbered by element in the order of the structure's list, and are given only where an element's atoms differ by 0.05 e or more.", "A Bader charge is not an oxidation state: in a salt it's usually smaller, and in an alloy it also counts how the atoms share the space.", "Our own script averages the atoms' charges, and gives any maximum of the density on a bond between two like atoms of a non-metal or metalloid to those atoms.", "Electrons between the atoms, as in an electride, count as an atom's unless the density has a maximum there.", "The values leave out spin–orbit coupling."], "structure": {"cell": {"a": 5.711, "b": 7.317, "c": 10.676}, "sites": [["Rh", "4a", 0, 0, 0], ["Pt", "4b", 0, 0, 0.5], ["Zn", "8i", 0, 0, 0.2478], ["Zn", "16j", 0.25, 0.25, 0.1212]], "relaxed_in": "r²SCAN", "starting_structure": "a calculated one from the Alexandria database"}, "values": {"mean_charges_e": {"Rh": -0.58, "Pt": -0.95, "Zn": 0.26}, "charges_of_unlike_sites_e": {"Zn1": 0.17, "Zn2": 0.3}, "mean_basin_volumes_Å3": {"Rh": 16.9, "Pt": 19.4, "Zn": 12.5}}, "ground_state": {"method": "r²SCAN", "program": "our DFT code", "energy_above_hull_meV_per_atom": 98, "magnetic_order": "none"}, "run_times": {"this_property": ["Our DFT code, r²SCAN single point with Bader charges (8 atoms, 972 k-points): 56 s on 4 vCPUs (Intel Xeon)."]}}